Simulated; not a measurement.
{"formula": "AgCuHgGeSe4", "space_group": "I-4", "property": "dielectric response", "method": {"name": "r²SCAN perturbation theory for the field, and r²SCAN+rVV10 finite displacements for the vibrations, at 0 K", "program": "dft", "known_error": "In our tests against measurements, in r²SCAN, electronic permittivities were typically 5% off (81 crystals)."}, "notes": ["HSE06, or a U, can also open a gap in a crystal that is really a metal, and an insulator's response then doesn't apply to it.", "The remaining notes are on the crystal's structure and ground state.", "The ground state's two gaps alone don't show whether spin–orbit coupling has inverted the bands.", "r²SCAN+rVV10 puts Cu's and Ag's filled d levels too high, so such a compound's gap is typically 0.6 to 1.1 eV too narrow, and can close."], "structure": {"cell": {"a": 5.891, "c": 11.251}, "sites": [["Ag", "2a", 0, 0, 0], ["Cu", "2b", 0, 0, 0.5], ["Hg", "2c", 0, 0.5, 0.25], ["Ge", "2d", 0, 0.5, 0.75], ["Se", "8g", 0.2118, 0.2559, 0.6209]], "relaxed_in": "r²SCAN+rVV10", "starting_structure": "a calculated one from the Open Quantum Materials Database"}, "values": {"static_permittivity": null, "electronic_permittivity": null, "ionic_permittivity": null, "refractive_index": null, "principal_refractive_indices": null, "birefringence": null, "reflectance_below_the_gap": null, "electronic_polarisability_Å3_per_formula_unit": null, "static_permittivity_tensor": null, "electronic_permittivity_tensor": null, "born_charges_e": null, "infrared_active_frequencies_cm-1": null, "permittivity_that_each_adds": null, "other_optical_frequencies_cm-1": null, "highest_polar_longitudinal_frequency_cm-1": null}, "ground_state": {"method": "r²SCAN+rVV10", "program": "dft", "energy_above_hull_meV_per_atom": 12, "magnetic_order": "none"}, "notes_on_the_results": {"notes": ["No permittivity is given. In r²SCAN+rVV10 the crystal has no gap, so it screens a steady field completely.", "The crystal has no gap in r²SCAN+rVV10, and a separate run found one of 0.42 eV in HSE06. Band gap in HSE06, with spin–orbit coupling: 0.34 eV, against 0.42 eV without it."]}}